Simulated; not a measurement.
{"material": "amorphous Hf₀.₈Zr₀.₂O₁.₂₂N₀.₅₂ on Ge", "family": "amorphous insulators on silicon, germanium and other cubic channels", "design": {"channel": "Ge", "host": "Hf", "guest": "Zr", "share": 0.2, "nitrogen": 0.3}, "what": "one periodic stack of amorphous Hf₀.₈Zr₀.₂O₁.₂₂N₀.₅₂ and Ge(001), with two interfaces", "formula": "Hf37Zr9Ge88N28O66", "method": "A stack is periodic, with two abrupt interfaces on Ge(001), and has no native oxide, interlayer, hydrogen or fixed charge. The insulator has just enough extra anions to take the electrons of the faces' cut bonds. The insulator was melted and quenched between the faces by the learned potential PET-MAD, with every mass set to 25 u, under restraints that keep the channel whole, its back bonds free of anions, the anions apart and the film unpolarised. Then r²SCAN relaxed it for up to about eight steps at one k-point, with the channel's inner planes held, and lined up the two sides by the potentials at their atoms. The insulator's edges are medians over 6 cells of the glass alone, which PET-MAD quenched and r²SCAN relaxed. They are from PBE0 with 1/ε∞ of exact exchange, in one snapshot of PET-MAD's zero-point and 300 K vibrations. The channel's edges are HSE06's at r²SCAN's lattice, with the valence edge raised as spin–orbit coupling raises r²SCAN's. The code is our DFT code, but for the channel's lattice and spin–orbit shift and the glass's ε∞, which are VASP's.", "check_against_measurements": {"summary": "This method failed its check, against internal photoemission from one group on 12 channels and photoemission from seven groups on silicon. Between channels, a change in the insulator's conduction edge over the channel's valence edge was 0.68 eV off (root mean square), where 0.5 was allowed and predicting no change gives 0.70. A change of insulator was 0.69 eV off for electrons, against 0.64, and 0.87 for holes, against 0.92. Without silica, both were about twice as far off as predicting no change. Against internal photoemission, the conduction edges of insulators other than silica lay 0.5 eV too low on silicon, on average, and 0.5 eV too high on germanium. Barriers for holes were 0.7 eV too high on average, and Al₂O₃'s and HfO₂'s on silicon 0.9 to 2.3 eV too high. Nine of the alloy channels weren't compared, SiGe among them. The channel's gap, which the barrier for electrons subtracts, is unchecked, as are the density, the permittivity and the bonds.", "properties": {}}, "caveats": ["The potential feels no long-range field, and it sets where the ions near the interface end up, and so the interface's dipole. Melting eight pairs again in r²SCAN moved their mean barriers by up to 0.7 eV, and the standard errors leave that out.", "A stack has a gap if r²SCAN gives it over 0.3 eV at its one k-point. The others are averaged in, and the mean is unsound if they are the majority.", "By our own rule, a cell is partly crystallised if its cations' strongest Bragg peak is over half a perfect crystal's. Glassy ones have 0.15 to 0.4 of it, and some lie between.", "The hybrid's gaps of these glasses can miss those of real films by about 2 eV either way. Silica's is 9.9 eV against a measured 8.9 (Afanas'ev and Stesmans, 2000)."], "against_photoemission": "This very pair wasn't compared. In the check's HfO₂ on Ge, the insulator's conduction edge over the channel's valence edge is 0.52 eV above one group's measured value, and the barrier for holes is within 0.1 eV of what follows from that group's gap of the insulator. Nitrogen moves the valence edge, and this design may miss by another amount.", "this_stack": {"electron_barrier_ev": 1.553, "hole_barrier_ev": 2.148, "r2scan_gap_at_one_k_point_ev": 0.558}, "mean_of_all_stacks": {"electron_barrier_ev": 1.914, "hole_barrier_ev": 1.787, "percent_with_a_gap": 50.0}, "partly_crystallised": false, "strongest_bragg_peak_of_the_cations": 0.351, "mean_atom_of_the_channel_faces": {"bonds_to_insulator_anions": 1.875, "bonds_to_insulator_cations": 0.062, "bonds_along_the_face": 0.0, "share_with_under_four_bonds": 0.125}, "largest_force_left_ev_angstrom": 0.079, "quench_ps": 13.8, "structure_from_learned_potential": {"lattice_angstrom": [[11.361, 0.0, 0.0], [0.0, 11.361, 0.0], [0.0, 0.0, 30.916]], "sites_fractional": [["Ge", 0.9437, 0.9463, 0.4559], ["Ge", 0.2312, 0.2254, 0.4682], ["Ge", 0.9902, 0.4901, 0.4531], ["Ge", 0.3006, 0.7807, 0.4689], ["Ge", 0.4998, 0.9974, 0.471], ["Ge", 0.7702, 0.2884, 0.464], ["Ge", 0.5402, 0.5456, 0.4679], ["Ge", 0.7449, 0.7426, 0.4479], ["Ge", 0.1337, 0.3684, 0.4158], ["Ge", 0.3807, 0.1235, 0.4204], ["Ge", 0.1296, 0.8677, 0.4202], ["Ge", 0.3876, 0.6346, 0.4175], ["Ge", 0.6244, 0.3881, 0.4171], ["Ge", 0.8629, 0.1233, 0.417], ["Ge", 0.6115, 0.8817, 0.4134], ["Ge", 0.8752, 0.6187, 0.4061], ["Ge", 0.9999, 0.2459, 0.3702], ["Ge", 0.2491, 0.0016, 0.3716], ["Ge", 0.0072, 0.7508, 0.3681], ["Ge", 0.2552, 0.5023, 0.3713], ["Ge", 0.4996, 0.2519, 0.3719], ["Ge", 0.7435, 0.001, 0.3683], ["Ge", 0.5009, 0.7515, 0.3664], ["Ge", 0.7461, 0.4962, 0.3653], ["Ge", 0.125, 0.125, 0.3215], ["Ge", 0.375, 0.375, 0.3215], ["Ge", 0.125, 0.625, 0.3215], ["Ge", 0.375, 0.875, 0.3215], ["Ge", 0.625, 0.125, 0.3215], ["Ge", 0.875, 0.375, 0.3215], ["Ge", 0.625, 0.625, 0.3215], ["Ge", 0.875, 0.875, 0.3215], ["Ge", 0.0, 0.0, 0.2756], ["Ge", 0.25, 0.25, 0.2756], ["Ge", 0.0, 0.5, 0.2756], ["Ge", 0.25, 0.75, 0.2756], ["Ge", 0.5, 0.0, 0.2756], ["Ge", 0.75, 0.25, 0.2756], ["Ge", 0.5, 0.5, 0.2756], ["Ge", 0.75, 0.75, 0.2756], ["Ge", 0.125, 0.375, 0.2297], ["Ge", 0.375, 0.125, 0.2297], ["Ge", 0.125, 0.875, 0.2297], ["Ge", 0.375, 0.625, 0.2297], ["Ge", 0.625, 0.375, 0.2297], ["Ge", 0.875, 0.125, 0.2297], ["Ge", 0.625, 0.875, 0.2297], ["Ge", 0.875, 0.625, 0.2297], ["Ge", 0.0, 0.25, 0.1837], ["Ge", 0.25, 0.0, 0.1837], ["Ge", 0.0, 0.75, 0.1837], ["Ge", 0.25, 0.5, 0.1837], ["Ge", 0.5, 0.25, 0.1837], ["Ge", 0.75, 0.0, 0.1837], ["Ge", 0.5, 0.75, 0.1837], ["Ge", 0.75, 0.5, 0.1837], ["Ge", 0.125, 0.125, 0.1378], ["Ge", 0.375, 0.375, 0.1378], ["Ge", 0.125, 0.625, 0.1378], ["Ge", 0.375, 0.875, 0.1378], ["Ge", 0.625, 0.125, 0.1378], ["Ge", 0.875, 0.375, 0.1378], ["Ge", 0.625, 0.625, 0.1378], ["Ge", 0.875, 0.875, 0.1378], ["Ge", 0.0048, 0.997, 0.0901], ["Ge", 0.2518, 0.2461, 0.0873], ["Ge", 0.9973, 0.5039, 0.0911], ["Ge", 0.2458, 0.7566, 0.0921], ["Ge", 0.4911, 0.0061, 0.0895], ["Ge", 0.7514, 0.2471, 0.0948], ["Ge", 0.5055, 0.4951, 0.0928], ["Ge", 0.7511, 0.7477, 0.0894], ["Ge", 0.1248, 0.3821, 0.0461], ["Ge", 0.3724, 0.1211, 0.034], ["Ge", 0.1299, 0.8783, 0.0401], ["Ge", 0.3813, 0.6291, 0.053], ["Ge", 0.6295, 0.3662, 0.0486], ["Ge", 0.8752, 0.1268, 0.0496], ["Ge", 0.6235, 0.8796, 0.0472], ["Ge", 0.8721, 0.6208, 0.0405], ["Ge", 0.9713, 0.2759, 0.0048], ["Ge", 0.2733, 0.961, 0.9829], ["Ge", 0.0265, 0.7238, 0.9963], ["Ge", 0.253, 0.5222, 0.0063], ["Ge", 0.541, 0.2284, 0.9961], ["Ge", 0.738, 0.0175, 0.0044], ["Ge", 0.4713, 0.775, 0.007], ["Ge", 0.7583, 0.4693, 0.9985], ["Hf", 0.8838, 0.3699, 0.905], ["N", 0.7386, 0.68, 0.6328], ["O", 0.1387, 0.6175, 0.9839], ["O", 0.5158, 0.305, 0.5983], ["O", 0.6598, 0.644, 0.4816], ["Hf", 0.1002, 0.8647, 0.6168], ["O", 0.6172, 0.443, 0.8686], ["N", 0.0444, 0.7752, 0.8435], ["Hf", 0.3194, 0.7362, 0.6553], ["O", 0.814, 0.9225, 0.9682], ["Hf", 0.8923, 0.4924, 0.7699], ["O", 0.9804, 0.434, 0.8193], ["Hf", 0.3585, 0.6378, 0.8631], ["O", 0.0097, 0.1566, 0.8015], ["O", 0.9457, 0.9602, 0.5955], ["O", 0.361, 0.6504, 0.798], ["O", 0.3055, 0.0839, 0.8248], ["N", 0.2882, 0.8174, 0.858], ["O", 0.4699, 0.7637, 0.6879], ["N", 0.7124, 0.2825, 0.5209], ["Hf", 0.2255, 0.1502, 0.675], ["Zr", 0.3522, 0.2834, 0.8465], ["Hf", 0.3856, 0.3765, 0.6479], ["Hf", 0.1015, 0.1324, 0.9132], ["O", 0.841, 0.8722, 0.7383], ["O", 0.1716, 0.948, 0.5607], ["O", 0.5061, 0.6358, 0.8953], ["N", 0.3876, 0.9014, 0.4967], ["O", 0.3286, 0.3706, 0.7102], ["O", 0.0671, 0.5887, 0.4871], ["O", 0.0482, 0.4478, 0.9036], ["N", 0.6535, 0.126, 0.9748], ["N", 0.2016, 0.3129, 0.6376], ["N", 0.0955, 0.0341, 0.6559], ["O", 0.304, 0.9013, 0.6272], ["Hf", 0.7834, 0.7403, 0.6918], ["N", 0.3674, 0.8352, 0.9718], ["O", 0.353, 0.8483, 0.763], ["Hf", 0.1805, 0.1542, 0.7754], ["O", 0.1579, 0.5914, 0.8062], ["Zr", 0.6168, 0.3938, 0.556], ["O", 0.4031, 0.1871, 0.6565], ["N", 0.8756, 0.0761, 0.7016], ["N", 0.2345, 0.2485, 0.8947], ["O", 0.7484, 0.1397, 0.6103], ["O", 0.5954, 0.8879, 0.7646], ["Hf", 0.4968, 0.7268, 0.7511], ["O", 0.255, 0.3247, 0.793], ["N", 0.9012, 0.3798, 0.4829], ["O", 0.6118, 0.1262, 0.6849], ["O", 0.0923, 0.4869, 0.7331], ["Hf", 0.9095, 0.1989, 0.7486], ["N", 0.2765, 0.7071, 0.5214], ["O", 0.0109, 0.4622, 0.5648], ["N", 0.9693, 0.7206, 0.5714], ["O", 0.7377, 0.764, 0.878], ["O", 0.4958, 0.9503, 0.8386], ["Hf", 0.225, 0.4279, 0.9143], ["O", 0.8301, 0.9229, 0.8182], ["O", 0.5488, 0.3677, 0.6844], ["O", 0.6567, 0.6475, 0.7266], ["N", 0.2157, 0.7138, 0.5975], ["Hf", 0.328, 0.8572, 0.5627], ["O", 0.1179, 0.9962, 0.7566], ["N", 0.501, 0.5054, 0.5247], ["O", 0.5296, 0.294, 0.9421], ["O", 0.8677, 0.6375, 0.8163], ["O", 0.1226, 0.1068, 0.4676], ["Hf", 0.8773, 0.5922, 0.6067], ["Hf", 0.8713, 0.8592, 0.5469], ["Hf", 0.0239, 0.5739, 0.8545], ["O", 0.9554, 0.9965, 0.5116], ["Hf", 0.7012, 0.5906, 0.849], ["N", 0.3424, 0.4697, 0.9615], ["N", 1.0, 0.2086, 0.5678], ["O", 0.9358, 0.2861, 0.6456], ["Hf", 0.0658, 0.6574, 0.6993], ["Zr", 0.2093, 0.7668, 0.7964], ["N", 0.7735, 0.1812, 0.7906], ["Hf", 0.8621, 0.1127, 0.8465], ["Zr", 0.0169, 0.9422, 0.7079], ["N", 0.2256, 0.2319, 0.5281], ["O", 0.2501, 0.6288, 0.7099], ["O", 0.6492, 0.5169, 0.9609], ["O", 0.0675, 0.7821, 0.7535], ["Zr", 0.7031, 0.0076, 0.7241], ["O", 0.2375, 0.4846, 0.5589], ["O", 0.5305, 0.3294, 0.7705], ["O", 0.5216, 0.2198, 0.8524], ["Hf", 0.3506, 0.9815, 0.8789], ["Hf", 0.4794, 0.2179, 0.7202], ["O", 0.9547, 0.7951, 0.6686], ["O", 0.1617, 0.8059, 0.6779], ["Hf", 0.428, 0.0004, 0.7785], ["Hf", 0.1139, 0.6226, 0.5474], ["Hf", 0.5774, 0.1381, 0.6219], ["O", 0.7097, 0.8525, 0.566], ["O", 0.7746, 0.4557, 0.5803], ["Hf", 0.1486, 0.3348, 0.5734], ["N", 0.9963, 0.5449, 0.6535], ["O", 0.4641, 0.0466, 0.9185], ["Hf", 0.5106, 0.471, 0.9244], ["Hf", 0.3769, 0.5929, 0.5632], ["O", 0.105, 0.2259, 0.72], ["O", 0.4544, 0.5469, 0.7428], ["Zr", 0.0457, 0.3827, 0.6771], ["N", 0.8469, 0.83, 0.4795], ["O", 0.8461, 0.5335, 0.8859], ["N", 0.3594, 0.4515, 0.8712], ["N", 0.8649, 0.3655, 0.9715], ["Hf", 0.9155, 0.119, 0.6288], ["O", 0.9977, 0.7736, 0.9407], ["O", 0.9019, 0.6445, 0.7338], ["O", 0.3884, 0.5438, 0.6281], ["N", 0.3284, 0.1153, 0.7355], ["O", 0.1907, 0.6242, 0.8941], ["Hf", 0.6126, 0.8204, 0.6157], ["Hf", 0.0983, 0.0899, 0.5316], ["N", 0.2071, 0.9759, 0.9256], ["Zr", 0.6094, 0.1368, 0.9074], ["O", 0.9813, 0.9978, 0.8881], ["Hf", 0.2684, 0.4941, 0.7548], ["Hf", 0.6567, 0.3071, 0.8187], ["O", 0.5319, 0.9814, 0.6046], ["Hf", 0.1379, 0.8045, 0.8975], ["O", 0.7547, 0.2536, 0.8755], ["N", 0.7264, 0.0113, 0.8831], ["O", 0.0585, 0.1859, 0.9698], ["O", 0.8905, 0.3624, 0.726], ["Hf", 0.8829, 0.3379, 0.5468], ["Zr", 0.6038, 0.4725, 0.7339], ["Hf", 0.6573, 0.8757, 0.8338], ["O", 0.4621, 0.7449, 0.5895], ["O", 0.9689, 0.2223, 0.8841], ["O", 0.6852, 0.8889, 0.6748], ["O", 0.5618, 0.1005, 0.7601], ["N", 0.7202, 0.4656, 0.7903], ["Hf", 0.921, 0.7884, 0.7909], ["O", 0.6026, 0.7084, 0.8134], ["Zr", 0.8487, 0.8866, 0.9081]]}, "structure_after_r2scan": {"lattice_angstrom": [[11.361, 0.0, 0.0], [0.0, 11.361, 0.0], [0.0, 0.0, 30.916]], "sites_fractional": [["Ge", 0.9408, 0.9451, 0.4564], ["Ge", 0.2306, 0.2207, 0.4664], ["Ge", 0.9898, 0.4897, 0.4543], ["Ge", 0.2962, 0.7806, 0.4682], ["Ge", 0.4994, 0.0013, 0.479], ["Ge", 0.7743, 0.2884, 0.4638], ["Ge", 0.5379, 0.5435, 0.4662], ["Ge", 0.7421, 0.7454, 0.4475], ["Ge", 0.133, 0.3694, 0.4142], ["Ge", 0.3839, 0.1178, 0.4182], ["Ge", 0.1262, 0.8691, 0.4208], ["Ge", 0.3856, 0.6364, 0.4168], ["Ge", 0.626, 0.3855, 0.4169], ["Ge", 0.8635, 0.1224, 0.417], ["Ge", 0.6048, 0.8904, 0.4139], ["Ge", 0.8756, 0.6188, 0.4059], ["Ge", 0.9994, 0.2447, 0.3702], ["Ge", 0.248, 1.0, 0.3717], ["Ge", 0.0075, 0.7514, 0.3681], ["Ge", 0.2558, 0.5027, 0.3706], ["Ge", 0.4994, 0.2508, 0.371], ["Ge", 0.7437, 0.0006, 0.3682], ["Ge", 0.5031, 0.7529, 0.3668], ["Ge", 0.7459, 0.4962, 0.3654], ["Ge", 0.125, 0.125, 0.3215], ["Ge", 0.375, 0.375, 0.3215], ["Ge", 0.125, 0.625, 0.3215], ["Ge", 0.375, 0.875, 0.3215], ["Ge", 0.625, 0.125, 0.3215], ["Ge", 0.875, 0.375, 0.3215], ["Ge", 0.625, 0.625, 0.3215], ["Ge", 0.875, 0.875, 0.3215], ["Ge", 0.0, 0.0, 0.2756], ["Ge", 0.25, 0.25, 0.2756], ["Ge", 0.0, 0.5, 0.2756], ["Ge", 0.25, 0.75, 0.2756], ["Ge", 0.5, 0.0, 0.2756], ["Ge", 0.75, 0.25, 0.2756], ["Ge", 0.5, 0.5, 0.2756], ["Ge", 0.75, 0.75, 0.2756], ["Ge", 0.125, 0.375, 0.2297], ["Ge", 0.375, 0.125, 0.2297], ["Ge", 0.125, 0.875, 0.2297], ["Ge", 0.375, 0.625, 0.2297], ["Ge", 0.625, 0.375, 0.2297], ["Ge", 0.875, 0.125, 0.2297], ["Ge", 0.625, 0.875, 0.2297], ["Ge", 0.875, 0.625, 0.2297], ["Ge", 0.0, 0.25, 0.1837], ["Ge", 0.25, 0.0, 0.1837], ["Ge", 0.0, 0.75, 0.1837], ["Ge", 0.25, 0.5, 0.1837], ["Ge", 0.5, 0.25, 0.1837], ["Ge", 0.75, 0.0, 0.1837], ["Ge", 0.5, 0.75, 0.1837], ["Ge", 0.75, 0.5, 0.1837], ["Ge", 0.125, 0.125, 0.1378], ["Ge", 0.375, 0.375, 0.1378], ["Ge", 0.125, 0.625, 0.1378], ["Ge", 0.375, 0.875, 0.1378], ["Ge", 0.625, 0.125, 0.1378], ["Ge", 0.875, 0.375, 0.1378], ["Ge", 0.625, 0.625, 0.1378], ["Ge", 0.875, 0.875, 0.1378], ["Ge", 0.0045, 0.9977, 0.0906], ["Ge", 0.251, 0.2466, 0.0877], ["Ge", 0.9965, 0.5051, 0.0912], ["Ge", 0.2465, 0.7576, 0.0919], ["Ge", 0.4906, 0.0061, 0.0893], ["Ge", 0.751, 0.247, 0.0944], ["Ge", 0.5053, 0.4948, 0.0933], ["Ge", 0.7505, 0.7484, 0.0897], ["Ge", 0.1251, 0.3837, 0.0464], ["Ge", 0.372, 0.123, 0.033], ["Ge", 0.1292, 0.8794, 0.0396], ["Ge", 0.3811, 0.6266, 0.0526], ["Ge", 0.6281, 0.3669, 0.048], ["Ge", 0.876, 0.1264, 0.0488], ["Ge", 0.6237, 0.8802, 0.0467], ["Ge", 0.8708, 0.622, 0.0399], ["Ge", 0.9725, 0.2782, 0.0054], ["Ge", 0.271, 0.9632, 0.9829], ["Ge", 0.0271, 0.7242, 0.9971], ["Ge", 0.2516, 0.5229, 0.0059], ["Ge", 0.5415, 0.2285, 0.9956], ["Ge", 0.7371, 0.019, 0.0041], ["Ge", 0.4663, 0.7776, 0.0079], ["Ge", 0.7587, 0.4689, 0.999], ["Hf", 0.8865, 0.3682, 0.9057], ["N", 0.7446, 0.6782, 0.6347], ["O", 0.1391, 0.6196, 0.9832], ["O", 0.5196, 0.3058, 0.5978], ["O", 0.6559, 0.644, 0.4787], ["Hf", 0.0977, 0.8628, 0.6171], ["O", 0.6163, 0.4502, 0.867], ["N", 0.0466, 0.777, 0.8453], ["Hf", 0.3235, 0.7359, 0.6547], ["O", 0.8121, 0.9248, 0.9673], ["Hf", 0.905, 0.493, 0.7683], ["O", 0.9943, 0.4351, 0.8174], ["Hf", 0.3557, 0.6348, 0.8622], ["O", 0.0147, 0.1515, 0.8005], ["O", 0.9426, 0.96, 0.596], ["O", 0.3674, 0.6534, 0.7966], ["O", 0.3075, 0.0842, 0.8238], ["N", 0.2895, 0.8175, 0.858], ["O", 0.4782, 0.7615, 0.6854], ["N", 0.7137, 0.2811, 0.5198], ["Hf", 0.2323, 0.1468, 0.6743], ["Zr", 0.3562, 0.2834, 0.8456], ["Hf", 0.3903, 0.3769, 0.6473], ["Hf", 0.1009, 0.1329, 0.9125], ["O", 0.8508, 0.876, 0.7386], ["O", 0.1692, 0.9464, 0.5607], ["O", 0.4903, 0.6392, 0.9001], ["N", 0.379, 0.9012, 0.4957], ["O", 0.3321, 0.3766, 0.7091], ["O", 0.0675, 0.5903, 0.4868], ["O", 0.0502, 0.4449, 0.9037], ["N", 0.6544, 0.1278, 0.974], ["N", 0.2088, 0.3077, 0.6364], ["N", 0.098, 0.0338, 0.6552], ["O", 0.3109, 0.9012, 0.6266], ["Hf", 0.7895, 0.7434, 0.6927], ["N", 0.358, 0.8325, 0.9736], ["O", 0.3594, 0.8493, 0.7611], ["Hf", 0.185, 0.157, 0.7753], ["O", 0.1682, 0.5961, 0.8073], ["Zr", 0.6173, 0.3929, 0.5543], ["O", 0.4103, 0.1871, 0.6567], ["N", 0.882, 0.0806, 0.7013], ["N", 0.2367, 0.2444, 0.8932], ["O", 0.7564, 0.151, 0.6097], ["O", 0.6025, 0.8871, 0.7651], ["Hf", 0.5031, 0.7266, 0.7505], ["O", 0.2621, 0.3256, 0.7917], ["N", 0.9029, 0.379, 0.4837], ["O", 0.6225, 0.1304, 0.6854], ["O", 0.0973, 0.4911, 0.7332], ["Hf", 0.9151, 0.201, 0.7485], ["N", 0.2775, 0.7023, 0.52], ["O", 0.0113, 0.4588, 0.5638], ["N", 0.9692, 0.719, 0.5718], ["O", 0.7453, 0.7623, 0.8759], ["O", 0.4963, 0.9489, 0.8386], ["Hf", 0.2263, 0.4222, 0.9145], ["O", 0.8325, 0.9262, 0.8181], ["O", 0.5533, 0.3693, 0.6837], ["O", 0.6627, 0.6497, 0.7271], ["N", 0.2164, 0.7157, 0.5966], ["Hf", 0.3241, 0.8539, 0.5625], ["O", 0.1307, 0.9945, 0.7556], ["N", 0.5013, 0.5045, 0.523], ["O", 0.5286, 0.2946, 0.9416], ["O", 0.878, 0.6358, 0.8145], ["O", 0.1207, 0.1058, 0.4655], ["Hf", 0.8797, 0.5896, 0.6073], ["Hf", 0.8693, 0.8575, 0.5483], ["Hf", 0.0289, 0.5725, 0.8549], ["O", 0.9556, 0.9948, 0.5117], ["Hf", 0.7111, 0.5883, 0.8455], ["N", 0.3412, 0.4655, 0.9618], ["N", 0.0043, 0.2052, 0.5666], ["O", 0.9464, 0.2923, 0.6421], ["Hf", 0.0719, 0.6578, 0.6991], ["Zr", 0.2162, 0.7711, 0.7957], ["N", 0.7775, 0.1815, 0.7897], ["Hf", 0.8629, 0.1121, 0.8462], ["Zr", 0.0235, 0.942, 0.7088], ["N", 0.2268, 0.2312, 0.5262], ["O", 0.2573, 0.6304, 0.7096], ["O", 0.6542, 0.5159, 0.9595], ["O", 0.0711, 0.7814, 0.7543], ["Zr", 0.7104, 0.0101, 0.7248], ["O", 0.2385, 0.4831, 0.5588], ["O", 0.5403, 0.3307, 0.7692], ["O", 0.5249, 0.2203, 0.8513], ["Hf", 0.3503, 0.9842, 0.8786], ["Hf", 0.4865, 0.2184, 0.7198], ["O", 0.9612, 0.7974, 0.6687], ["O", 0.1673, 0.8068, 0.6776], ["Hf", 0.4308, 0.0015, 0.7781], ["Hf", 0.1145, 0.6195, 0.5479], ["Hf", 0.586, 0.1422, 0.6228], ["O", 0.7083, 0.8448, 0.5669], ["O", 0.774, 0.4564, 0.5795], ["Hf", 0.1511, 0.332, 0.5728], ["N", 0.0072, 0.5457, 0.6523], ["O", 0.465, 0.0449, 0.9183], ["Hf", 0.512, 0.4737, 0.9247], ["Hf", 0.3792, 0.5919, 0.5616], ["O", 0.1116, 0.2254, 0.7191], ["O", 0.4628, 0.5467, 0.7426], ["Zr", 0.0546, 0.3827, 0.6766], ["N", 0.8442, 0.8295, 0.4798], ["O", 0.8509, 0.5285, 0.8838], ["N", 0.3591, 0.4492, 0.8711], ["N", 0.8659, 0.366, 0.972], ["Hf", 0.9226, 0.1207, 0.629], ["O", 0.9981, 0.7744, 0.9415], ["O", 0.9067, 0.6435, 0.7321], ["O", 0.3889, 0.5436, 0.6266], ["N", 0.3345, 0.1175, 0.735], ["O", 0.1911, 0.6217, 0.8945], ["Hf", 0.6115, 0.8186, 0.618], ["Hf", 0.0995, 0.0869, 0.5303], ["N", 0.2066, 0.9765, 0.9255], ["Zr", 0.6098, 0.1363, 0.9071], ["O", 0.9791, 0.0007, 0.8881], ["Hf", 0.2767, 0.4975, 0.7547], ["Hf", 0.6618, 0.3087, 0.8184], ["O", 0.5457, 0.9836, 0.6076], ["Hf", 0.1423, 0.8014, 0.8992], ["O", 0.7558, 0.2539, 0.8751], ["N", 0.7259, 0.0106, 0.8821], ["O", 0.0604, 0.1966, 0.9676], ["O", 0.8991, 0.3629, 0.7242], ["Hf", 0.8836, 0.3345, 0.5484], ["Zr", 0.6127, 0.4735, 0.7326], ["Hf", 0.6583, 0.8756, 0.8335], ["O", 0.464, 0.7445, 0.5881], ["O", 0.9706, 0.2239, 0.8824], ["O", 0.6907, 0.89, 0.676], ["O", 0.5652, 0.0994, 0.7599], ["N", 0.7309, 0.4645, 0.7897], ["Hf", 0.9275, 0.7921, 0.7931], ["O", 0.6037, 0.706, 0.8137], ["Zr", 0.8507, 0.8857, 0.9081]]}, "definitions": "The barrier for holes is the channel's valence edge less the insulator's, and that for electrons is the insulator's conduction edge less the channel's. By our own rule, the glass's valence edge passes over one filled level for every 20 anions, which in oxides usually puts it 0.2 to 0.7 eV under the highest, and with nitrogen can put it further. Its conduction edge passes over up to as many empty levels that are spread over fewer than ten atoms.", "run_times": ["r²SCAN and HSE06 on the channel's crystal in our DFT code (8 atoms): 44 s on 16 vCPUs (Intel Xeon).", "melt, quench and vibrations of the glass with PET-MAD, 6 runs (96 atoms): 1,686 to 1,730 s each on 4 vCPUs (AMD EPYC).", "r²SCAN relaxation of the glass in our DFT code, 6 runs (96 atoms): 181 to 949 s each on 16 vCPUs (AMD EPYC, Intel Xeon).", "levels of the glass in our DFT code, once with HSE06 and twice with dielectric-dependent PBE0, 6 runs (96 atoms): 407 to 654 s each on 16 vCPUs (AMD EPYC, Intel Xeon).", "melt and quench of the insulator on the channel with PET-MAD, 10 runs (228 atoms): 990 to 1,280 s each on 16 vCPUs (AMD EPYC).", "r²SCAN relaxation of the stack in our DFT code, 10 runs (228 atoms): 233 to 1,246 s each on 16 vCPUs (AMD EPYC, Intel Xeon)."]}